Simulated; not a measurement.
{"formula": "Cu3Ti(PO4)4", "space_group": "Pm", "property": "relaxed structure and formation energy", "method": {"name": "r²SCAN", "program": "dft", "known_error": "On oxides and halides in our tests, it missed measured formation enthalpies by 0.07 eV per atom and volumes by 1% on average. Its competing phases and elements may have used any of our builds. Put on one zero, their energies agreed within 0.13 meV per atom in nine of ten, but about one magnetic run in fifty ended in another state."}, "notes": ["The hull is built from a list of measured and predicted phases of these elements, in the same method. Most of those were relaxed by a learned potential and then loosely by DFT, which in a few left the potential's cell as it was.", "In our tests the cohesive energies of 22 transition metals missed by 0.4 eV per atom on average, and a compound carries its elements' errors in proportion.", "A label such as Cu1 counts that element's sites, in the structure's order.", "The formation energy is relative to fcc Cu, ω-Ti (lower in r²SCAN than its usual form), black P (measured enthalpies usually start from red P or else from white P, which lies higher) and O₂ molecules.", "Our list of phases has no other structure of this formula, so none was compared.", "The relaxed crystal is itself among the listed phases, one from the Materials Project.", "Its gap is called direct or indirect in the zone of the magnetic cell, which is twice as large as the crystal's primitive cell and folds its bands.", "r²SCAN can choose the wrong magnetic order, or give one to a crystal that really has none."], "caution": "Some of these results are doubtful; see the notes after them.", "structure": {"cell": {"a": 5.028, "b": 5.958, "c": 9.848, "beta": 91.3}, "sites": [["Cu", "1a", 0, 0, 0], ["Cu", "1a", 0.2621, 0, 0.4893], ["Cu", "1b", 0.5032, 0.5, 0.8809], ["Ti", "1b", 0.8541, 0.5, 0.4059], ["P", "1a", 0.436, 0, 0.8011], ["P", "1a", 0.8276, 0, 0.292], ["P", "1b", 0.3029, 0.5, 0.583], ["P", "1b", 0.9503, 0.5, 0.0775], ["O", "1a", 0.1285, 0, 0.3124], ["O", "1a", 0.1364, 0, 0.829], ["O", "1a", 0.4683, 0, 0.648], ["O", "1a", 0.7641, 0, 0.1388], ["O", "1b", 0.2683, 0.5, 0.7355], ["O", "1b", 0.5942, 0.5, 0.5475], ["O", "1b", 0.6481, 0.5, 0.0543], ["O", "1b", 1.0004, 0.5, 0.2338], ["O", "2c", 0.0916, 0.2991, 0.0141], ["O", "2c", 0.1385, 0.3088, 0.5122], ["O", "2c", 0.585, 0.1999, 0.8678], ["O", "2c", 0.6992, 0.2085, 0.36]], "relaxed_in": "r²SCAN", "before_relaxation": {"source": "a calculated one from the Materials Project", "space_group": "Pm", "cell": {"a": 5.087, "b": 6.018, "c": 9.873, "beta": 90.82}, "sites": [["Cu", "1a", 0, 0, 0], ["Cu", "1a", 0.2574, 0, 0.4893], ["Cu", "1b", 0.5021, 0.5, 0.8842], ["Ti", "1b", 0.8365, 0.5, 0.4098], ["P", "1a", 0.4429, 0, 0.7989], ["P", "1a", 0.8157, 0, 0.2933], ["P", "1b", 0.2796, 0.5, 0.5896], ["P", "1b", 0.954, 0.5, 0.082], ["O", "1a", 0.1167, 0, 0.3138], ["O", "1a", 0.1444, 0, 0.8267], ["O", "1a", 0.4744, 0, 0.6436], ["O", "1a", 0.7572, 0, 0.1392], ["O", "1b", 0.2521, 0.5, 0.743], ["O", "1b", 0.5678, 0.5, 0.5483], ["O", "1b", 0.654, 0.5, 0.059], ["O", "1b", 0.999, 0.5, 0.2401], ["O", "2c", 0.0984, 0.2999, 0.0189], ["O", "2c", 0.1138, 0.3076, 0.5206], ["O", "2c", 0.5931, 0.199, 0.864], ["O", "2c", 0.6859, 0.2079, 0.3612]]}}, "values": {"formation_energy_eV_per_atom": -1.951, "energy_above_hull_meV_per_atom": 75, "cohesive_energy_eV_per_atom": 5.09, "band_gap_eV": 0.29, "gap_is_direct": false, "least_direct_gap_eV": 0.44, "density_g_per_cm3": 3.48, "volume_Å3_per_atom": 12.29, "magnetic_order": "antiferromagnetic", "kind_of_order_is_decided_in_this_method": true, "net_moment_μB_per_formula_unit": 0.0, "dimensions_of_bonding": 3, "is_polar": true, "nearest_neighbours_Å": {"P–O": 1.51, "Cu–O": 1.83, "Ti–O": 1.86}, "neighbours": {"Cu1 and Cu3": "4 O at 1.83 to 1.85 Å [CuO₄, with angles of 88 to 163°]", "Cu2": "4 O (1 at 1.85, 1 at 1.86 and 2 at 1.96 Å) [CuO₄, with angles of 90, 94, 140 and 167°]", "Ti": "6 O at 1.86 to 2.09 Å", "P1, P2, P3 and P4": "4 O at 1.51 to 1.56 Å", "O1, O2, O3, O4, O5, O7, O9 and O11": "1 P at 1.52 to 1.55 Å and 1 Cu at 1.83 to 1.86 Å (P–O–Cu 118 to 140°)", "O6, O8 and O12": "1 P at 1.51 to 1.56 Å and 1 Ti at 1.86 to 1.95 Å (P–O–Ti 130 to 147°)", "O10": "1 P at 1.56 Å, 1 Cu at 1.96 Å and 1 Ti at 2.09 Å"}, "shortest_distances_of_other_pairs_Å": {"Cu–Ti": 3.7}, "lowest_mixture_of_other_formulas": [{"formula": "Cu3(PO4)2", "space_group": "P-1", "share_of_atoms": 0.542, "formation_energy_eV_per_atom": -1.667, "structure_is_from": "the Materials Project"}, {"formula": "TiP2O7", "space_group": "P2_1/c", "share_of_atoms": 0.417, "formation_energy_eV_per_atom": -2.691, "structure_is_by_analogy": true}, {"formula": "O2", "space_group": "C2/m", "share_of_atoms": 0.042, "formation_energy_eV_per_atom": -0.028, "structure_is_from": "the Materials Project"}], "energy_above_that_mixture_meV_per_atom": 75}, "notes_on_the_results": {"notes": ["DFT reaches this structure both by itself and after a learned potential has taken the relaxation's first steps. No distortion of lower symmetry was looked for, except any that an order of spins or orbitals brings, so the crystal may be unstable against one.", "Through their 4 O, Cu1 and Cu3 each share corners with 4 P. Through its 4 O, Cu2 shares corners with 2 Ti and 4 P. Through its 6 O, Ti shares an edge with 1 P, and corners with 2 Cu and 4 P. Through its 4 O, each P shares an edge with 0 to 1 Ti, and corners with 2 to 4 Cu and 0 to 2 Ti.", "Without a U, the gap in r²SCAN of a compound with moments on an open d shell can be several times too narrow."]}, "run_times": {"relaxation_and_ground_state": ["The learned potential PET-MAD, first guess at the structure, which DFT may not use (24 atoms): 18 s on 4 vCPUs (AMD EPYC).", "r²SCAN single point (24 atoms, 36 k-points, spin-polarised): 45 s on 4 vCPUs (AMD EPYC).", "r²SCAN single point, 18 runs: from 16 s (24 atoms, 96 k-points, light settings) to 80 s (48 atoms, 64 k-points, spin-polarised) on 16 vCPUs (AMD EPYC), summing to 11 min.", "r²SCAN relaxation, 4 runs: from 33 s (24 atoms, 140 k-points, 7 steps) to 2.4 min (48 atoms, 36 k-points, spin-polarised, 8 steps) on 16 vCPUs (AMD EPYC), summing to 5.2 min.", "r²SCAN single point with band energies, 2 runs (48 atoms, 64 k-points, spin-polarised): 1.9 min (bands at 20 k-points) and 2.8 min (bands at 90 k-points) on 16 vCPUs (AMD EPYC).", "Together these used 5.6 vCPU-hours."]}}